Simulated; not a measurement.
{"what": "Modifying a surface, as before an etch: added F, on bare Ag(111)", "coverage": "3 F atoms in the cell, which is 3.5 per nm², or 1/4 for each (1×1) cell of the unreconstructed face", "series": "The coverage changes, through 1, 3, 4, 6, 9, 12, 18 and 24 in the cell.", "method": "Plane-wave PAW DFT in our DFT code, with a smooth cutoff centred on 570 eV, a shifted 4×4 mesh, a dipole correction, and Gaussian smearing of 0.2 eV, extrapolated to zero. Slabs and gases were relaxed in r²SCAN+rVV10. RPBE and rev-vdW-DF2 are single points on the r²SCAN+rVV10 structures and lattice, and of those only rev-vdW-DF2 has dispersion. The cell keeps the untreated lattice, so a modified layer can be strained. Energies have no zero-point, thermal or spin–orbit terms, and none is a barrier. Each slab's energy had a search for lower electronic states, spin-polarised ones included. Each gas is the lowest of a few shapes, in each functional's own lowest spin, which needn't be the measured ground state.", "starting_surface": "Ag₆₀, over 86.3 Å². The slab was cut from the bulk crystal, with 5 atomic layers. The lowest 2 are held at the bulk's places.", "search": "Basin hopping with short anneals, on the learned potentials PET-MAD-XS and PET-MAD-S (1.6), which have no spin, tried 9,030 structures, with the added atoms on the surface, in its bonds and beneath it. The lowest structures with other added elements were also tried here, first on a learned potential. The surface's own atoms could move, but none was added or lost. A structure didn't count if a molecule had come off, if two like added atoms had bonded, if one lay among the held atoms, or if it stood over 6 Å above the starting top. DFT calculated 18 of them, among them 2 with the fcc and hcp hollows swapped, and relaxed 18, with PET-MAD-S choosing the optimiser's steps. DFT ranked them without spin, apart from the few that had a search for lower states. The lowest in this cell needn't be the real surface's form, nor one that it can reach.", "known_errors": "This kind's check against measurements passed for structures, and missed for energies and levels. In r²SCAN+rVV10, 25 bond lengths of adatoms on metals, Si and Ge were off by a mean 1.3% (0.03 Å), and the commonest site was right in all 30 layers, though for I on Ni(100) the lowest structure was a rebuilt one, and not the measured overlayer. It overbound H, O, Cl and I on metals by a mean 12% of the bond to the free atom (0.41 eV in 14 cases, against a mark of 8%), and by 28% in the four with a halogen. On those 14, rev-vdW-DF2 erred by 12% and RPBE by 5%. They take the lowest calculated coverage, which can be below the measured one. In r²SCAN+rVV10, eight changes of a work function, ionisation energy or electron affinity were off by a mean 38% (0.51 eV, against a mark of 25%), and 11 of 12 measured signs were right. The largest error was 87% (2.6 eV), for O on diamond, where the search found a rebuilt layer that the real surface needn't have. Against nine measured enthalpies of reactions among main-group gases, the bare electronic energies were off by a mean 2% (0.16 eV) in r²SCAN+rVV10, 8% in RPBE, 5% in rev-vdW-DF2 and 2% in HSE06. Against four of tungsten's fluorides, which also lack spin–orbit coupling, r²SCAN+rVV10 overbound by a mean 7% (0.9 eV). Removal energies haven't been checked against measurements, and aren't etch rates. They can jump by several eV between coverages, with how well the hole heals. Of about 1,600 whose remaining atoms another calculation also reached, a fifth were over 10% lower with the rest in its lowest known form. RPBE's removal energies can be far below the others'. In one test each on Si, TiN and HfO₂, relaxing the slabs in RPBE at its own volume raised them by 1, 5 and 19% (up to 0.65 eV), which closed under a fifth of that difference. A second search, twice as hard and from another seed, ended over 0.05 eV a cell above or below the first in 3 of 78 plain overlayers, and in 33 of 76 rebuilt layers. Those 33 differed by a median 3% of the mean reaction energy (0.04 eV), and four by over 10%. On the same structures and one k-point, VASP differed from our DFT code by a mean 0.7% in both 173 reaction energies (0.01 eV) and 100 removal energies (0.03 eV). ", "lowest_structure_in_r²SCAN+rVV10": "The added atoms lie on the surface, and break none of its back bonds.", "reaction_energies_eV (negative is downhill)": [{"reaction": "1/2 F₂(g) → F(surface)", "mean_from_the_starting_surface": {"r²SCAN+rVV10": -2.9, "RPBE": -2.22, "rev-vdW-DF2": -2.53}, "methods_on_its_sign": "they agree", "mean_from_1_to_3_in_the_cell": {"r²SCAN+rVV10": -2.88, "RPBE": -2.22, "rev-vdW-DF2": -2.52}}, {"reaction": "F(g) → F(surface)", "mean_from_the_starting_surface": {"r²SCAN+rVV10": -3.76, "RPBE": -3.2, "rev-vdW-DF2": -3.71}, "methods_on_its_sign": "they agree"}, {"reaction": "HF(g) → F(surface) + 1/2 H₂(g)", "mean_from_the_starting_surface": {"r²SCAN+rVV10": -0.08, "RPBE": 0.48, "rev-vdW-DF2": 0.18}, "methods_on_its_sign": "they disagree"}], "taking_off_an_atom": {"about": "The energy to take one atom of the surface into the gas, alone or with ligands from within 5 Å. PET-MAD-S ranked up to 12 unlike atoms that have enough within that reach, mostly with only their own and the nearest others, and DFT relaxed what the easiest of those left behind. That had no further search, so each value is an upper bound on its reaction's energy in this cell. A lone atom was taken from a modified site. Bonds and moves are net changes, since a like atom can drop into the hole. Only these products were tried.", "from_this_surface": [{"leaves_as": "Ag(g)", "its_unpaired_electrons_in_r²SCAN+rVV10": 1, "energy_eV": {"r²SCAN+rVV10": 3.67, "RPBE": 2.09, "rev-vdW-DF2": 3.14}, "methods_on_the_sign": "they agree", "bonds_cut": {"Ag–Ag": 9, "Ag–F": 1}, "atoms_tried": 2, "largest_move_of_the_rest_Å": 1.08}], "from_the_starting_surface": [{"leaves_as": "Ag(g)", "its_unpaired_electrons_in_r²SCAN+rVV10": 1, "energy_eV": {"r²SCAN+rVV10": 3.88, "RPBE": 2.57, "rev-vdW-DF2": 3.41}, "methods_on_the_sign": "they agree", "bonds_cut": {"Ag–Ag": 9}, "atoms_tried": 1, "largest_move_of_the_rest_Å": 0.06}]}, "the_modified_layer": {"about": "All in r²SCAN+rVV10, as means over each group. For the surface's own atoms, two numbers are the values before and after the modification. Bonds are judged by distance. A back bond joins two of the starting surface's atoms, other than H and terminal groups, and counts as broken once it's 25% longer or another atom has gone into it. ICOHP (more negative for a stronger covalent bond, and not a bond energy) and the bond order ICOBI come from our DFT code's own, still provisional projection, and compare only between bonds of the same elements. Bader's charges are left out where their basins are in doubt. Löwdin's depend on the projection, and show only trends.", "added_atoms": [{"atoms": "3 F, bonded to 3 Ag, in an fcc hollow", "height_over_those_Å": 1.48, "Bader_charge_e": -0.71, "Löwdin_charge_e": -0.69, "F–Ag": {"length_Å": 2.284, "ICOHP_eV": -0.82, "ICOBI": 0.11}}], "lowest_and_highest_added_atom_over_the_starting_top_Å": [1.47, 1.47], "mean_distance_to_the_nearest_like_added_atom_Å": {"F": 4.99}, "the_surface's_atoms": [{"atoms": "9 Ag, bonded to 1 F of the added atoms", "rise_Å": -0.01, "Bader_charge_e": [-0.02, 0.19], "change_of_Löwdin_charge_e": 0.19, "back_bonds_an_atom": {"before": 9.0, "kept": 9.0}, "kept_back_bonds": {"to": "Ag", "length_Å": [2.881, 2.885], "ICOHP_eV": [-0.62, -0.58], "ICOBI": [0.099, 0.094]}}], "broken_back_bonds_in_the_cell": 0}, "levels_eV": {"work_function_before_and_after": {"r²SCAN+rVV10": [4.5, 5.57], "RPBE": [4.26, 5.32], "rev-vdW-DF2": [4.74, 5.79]}, "its_change": {"r²SCAN+rVV10": 1.07, "RPBE": 1.06, "rev-vdW-DF2": 1.06}}, "other_structures": {"others_that_r²SCAN+rVV10_relaxed_to_within_0.01_to_0.2_eV_a_cell": 9, "some_with_other_sites_or_bonds (which needn't be the next lowest)": [{"r²SCAN+rVV10_energy_above_this_one_eV_a_cell": 0.08, "added_atoms": "3 F bonded to 3 Ag. Broken bonds of the surface's own: 21. New ones: 21."}, {"r²SCAN+rVV10_energy_above_this_one_eV_a_cell": 0.09, "added_atoms": "2 F bonded to 3 Ag, in an fcc hollow; 1 F bonded to 3 Ag, in an hcp hollow. Broken bonds of the surface's own: 0."}]}, "structure": {"about": "Relaxed in r²SCAN+rVV10, in Cartesian Å, and without its 36 deepest atoms.", "cell": [[9.985, 0.0, 0.0], [-4.993, 8.648, 0.0], [0.0, 0.0, 29.0]], "added": ["F 7.48 4.29 12.86", "F -0.02 8.62 12.86", "F 2.49 4.31 12.86"], "others": ["Ag 6.60 5.82 11.41", "Ag 1.75 8.62 11.40", "Ag 1.60 2.78 11.40", "Ag -0.78 4.28 11.37", "Ag 4.10 1.47 11.37", "Ag -0.89 7.14 11.37", "Ag 4.21 4.32 11.37", "Ag 6.63 2.79 11.37", "Ag 1.63 5.81 11.37", "Ag 9.15 1.40 11.35", "Ag -3.36 8.62 11.35", "Ag 4.16 7.20 11.35", "Ag 3.32 2.86 9.06", "Ag -1.67 5.75 9.06", "Ag 5.81 4.30 9.06", "Ag 0.81 4.30 9.06", "Ag 0.82 7.18 9.06", "Ag 5.81 1.42 9.06", "Ag -1.67 8.63 9.04", "Ag 8.31 2.87 9.03", "Ag 3.29 8.62 9.03", "Ag 0.83 1.44 9.03", "Ag 3.31 5.74 9.03", "Ag 5.82 7.16 9.03"]}, "run_times": ["r²SCAN+rVV10 relaxation of the starting surface in our DFT code, with other functionals' single points (60 atoms): 1,035 s on 16 vCPUs (AMD EPYC).", "r²SCAN+rVV10 relaxations of a gas in our DFT code, with other functionals' single points, 5 runs (1 to 2 atoms): 29 to 1,851 s each on 8 vCPUs (AMD EPYC).", "relaxations with the treatment undone, on the learned potential PET-MAD-S (1.6): 17 s on 32 vCPUs (AMD EPYC 9755).", "r²SCAN+rVV10 relaxations of the surfaces that products leave behind, in our DFT code, with other functionals' single points, 2 runs (59 to 62 atoms): 580 to 1,401 s each on 32 vCPUs (AMD EPYC, Intel Xeon 6975P-C).", "basin hopping on the learned potentials PET-MAD-XS and PET-MAD-S (1.6), 2 runs (63 atoms): 643 to 691 s each on 16 vCPUs (Intel Xeon).", "r²SCAN+rVV10 relaxations of a coverage's candidates in our DFT code, with other functionals' single points, 2 runs (63 atoms): 1,442 to 3,794 s each on 32 vCPUs (AMD EPYC 9755, Intel Xeon 6975P-C).", "relaxations with a learned potential, and not DFT (63 atoms): 1 s on one shared H100."]}